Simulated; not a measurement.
{"formula": "CuPdBr4", "space_group": "C2/m", "property": "relaxed structure and formation energy", "method": {"name": "r²SCAN+U+rVV10 (U = 3 eV on Cu)", "program": "dft", "known_error": "On oxides, oxysalts and halides of mono- and divalent Cu in our tests, each left out of the fit of its elements' energies, it missed measured formation enthalpies by 0.02 eV per atom on average. Its competing phases and elements may have used any of our builds. Put on one zero, their energies agreed within 0.13 meV per atom in nine of ten, but about one magnetic run in fifty ended in another state."}, "notes": ["The hull is built from a list of measured and predicted phases of these elements, in the same method. Most of those were relaxed by a learned potential and then loosely by DFT, which in a few left the potential's cell as it was.", "The energies of the metals with a U, and of O₂, F₂ and Cl₂, each have a shift that is fitted to measured formation enthalpies.", "A label such as Br1 counts that element's sites, in the structure's order.", "Our list of phases has no other structure of this formula, so none was compared.", "Its gap is called direct or indirect in the zone of the magnetic cell, which is 4 times as large as the crystal's primitive cell and folds its bands.", "In our tests on five chlorides and bromides, the gap in r²SCAN with a U was up to 1.5 eV too narrow.", "r²SCAN+U+rVV10 can choose the wrong magnetic order, or give one to a crystal that really has none.", "Where Cu is beyond divalent, the gap and the moments can be false: r²SCAN with a U gave both to LaCuO₃, whose films are paramagnetic metals (Wang et al., arXiv:2504.07369, 2025)."], "caution": "Some of these results are doubtful; see the notes after them.", "structure": {"cell": {"a": 12.193, "b": 3.507, "c": 7.417, "beta": 90.27}, "sites": [["Cu", "2a", 0, 0, 0], ["Pd", "2d", 0, 0.5, 0.5], ["Br", "4i", 0.1227, 0, 0.6127], ["Br", "4i", 0.3752, 0, 0.9087]], "relaxed_in": "r²SCAN+U+rVV10 (U = 3 eV on Cu)", "before_relaxation": {"source": "a calculated one from the Alexandria database", "space_group": "C2/m", "cell": {"a": 13.259, "b": 3.545, "c": 8.704, "beta": 94.71}, "sites": [["Cu", "2a", 0, 0, 0], ["Pd", "2d", 0, 0.5, 0.5], ["Br", "4i", 0.1116, 0, 0.6129], ["Br", "4i", 0.3819, 0, 0.9221]]}}, "values": {"formation_energy_eV_per_atom": -0.398, "energy_above_hull_meV_per_atom": 27, "band_gap_eV": 0.57, "gap_is_direct": false, "least_direct_gap_eV": 0.6, "density_g_per_cm3": 5.13, "volume_Å3_per_atom": 26.43, "magnetic_order": "antiferromagnetic", "kind_of_order_is_decided_in_this_method": true, "net_moment_μB_per_formula_unit": 0.0, "dimensions_of_bonding": 1, "is_polar": false, "nearest_neighbours_Å": {"Cu–Br": 2.42, "Pd–Br": 2.45}, "neighbours": {"Cu": "6 Br (4 at 2.42 and 2 at 3.25 Å) [CuBr₄ square, angles 87 to 93°]", "Pd": "6 Br (4 at 2.45 and 2 at 3.40 Å) [PdBr₄ square]", "Br1": "2 Pd at 2.45 Å (91° apart) and 1 Cu at 3.25 Å", "Br2": "2 Cu at 2.42 Å (93° apart) and 1 Pd at 3.40 Å"}, "shortest_distances_of_other_pairs_Å": {"Cu–Cu": 3.51, "Pd–Pd": 3.51}, "lowest_mixture_of_other_formulas": [{"formula": "CuBr2", "space_group": "C2/m", "share_of_atoms": 0.5, "formation_energy_eV_per_atom": -0.451, "structure_is_from": "the Materials Project"}, {"formula": "PdBr2", "space_group": "P2_1/c", "share_of_atoms": 0.5, "formation_energy_eV_per_atom": -0.4, "structure_is_by_analogy": true}], "energy_above_that_mixture_meV_per_atom": 27}, "notes_on_the_results": {"notes": ["DFT reaches this structure both by itself and after a learned potential has taken the relaxation's first steps. No distortion of lower symmetry was looked for, except any that an order of spins or orbitals brings, so the crystal may be unstable against one.", "Through its 6 Br, Cu shares edges with 2 Cu and 4 Pd. Through its 6 Br, Pd shares edges with 4 Cu and 2 Pd.", "The strongest bonds, judged by their lengths, form chains, and the shortest contact between those is Cu–Br at 3.25 Å.", "The formation energy is relative to Cu's fitted energy, fcc Pd (ferromagnetic in r²SCAN+rVV10, unlike the real metal; the moments lower that metal by about 10 meV per Pd atom) and solid Br₂.", "Occupations of the d shells' natural orbitals, out of 1 for each spin, with U = 3 eV on Cu: Cu, majority 1.00 × 3, 0.99 × 2 and minority 1.00 × 3, 0.99, 0.58.", "The electrons with a U may settle in several states, and this is the lowest that a search found in this cell."]}, "run_times": {"relaxation_and_ground_state": ["The learned potential PET-MAD, first guess at the structure, which DFT may not use (6 atoms): 11 s on 4 vCPUs (AMD EPYC).", "r²SCAN+U+rVV10 single point, 14 runs: from 8 s (6 atoms, 80 k-points, light settings) to 24 s (12 atoms, 40 k-points, spin-polarised, light settings) on 4 vCPUs (Intel Xeon), summing to 3.5 min.", "r²SCAN+U+rVV10 single point, 11 runs (spin-polarised): from 7 s (6 atoms, 320 k-points) to 42 s (24 atoms, 48 k-points, light settings) on 16 vCPUs, summing to 3.2 min.", "r²SCAN+U+rVV10 search for the lowest filling of the orbitals, 3 runs (spin-polarised, light settings): from 28 s (6 atoms, 16 k-points) to 41 s (24 atoms, 4 k-points) on 4 vCPUs (Intel Xeon), summing to 1.7 min.", "r²SCAN+U+rVV10 relaxation, 8 runs (spin-polarised): from 8 s (6 atoms, 60 k-points, 2 steps) to 1.8 min (24 atoms, 96 k-points, 2 steps) on 16 vCPUs, summing to 4.8 min.", "r²SCAN+U+rVV10 single point with band energies, 2 runs (24 atoms, 96 k-points, spin-polarised): 1.7 min (bands at 74 k-points) and 3.1 min (bands at 154 k-points) on 16 vCPUs (Intel Xeon).", "Together these used 3.8 vCPU-hours."]}}